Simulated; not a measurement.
{"formula": "LaRhO3", "space_group": "Imma", "property": "spin–orbit splittings at the band edges", "method": {"name": "r²SCAN with spin–orbit coupling", "program": "dft", "known_error": "In our tests on 11 semiconductors with no atom heavier than tellurium, r²SCAN's split-off energies were typically 5% under the measured ones (in Carrier and Wei, arXiv:cond-mat/0403409), while its gaps are usually too narrow, and its spin splittings have had only one test against measurement (Sakano et al., arXiv:1205.3005)."}, "notes": ["The bands, and so the gap, were made self-consistent with spin–orbit coupling, with no atom moved.", "The crystal has an inversion, which with time reversal keeps every level twofold, so no band's spins are split.", "Coordinates of k are in the reciprocal axes of the conventional cell."], "caution": "The crystal's structure or ground state is in some doubt; see the notes after the results.", "structure": {"cell": {"a": 5.487, "b": 7.934, "c": 5.729}, "sites": [["La", "4e", 0, 0.25, 0.4897], ["Rh", "4a", 0, 0, 0], ["O", "4e", 0, 0.25, 0.9008], ["O", "8g", 0.25, 0.0609, 0.25]], "relaxed_in": "r²SCAN", "starting_structure": "a calculated one from the Alexandria database"}, "values": {"r²SCAN_gap_without_the_coupling_eV": 0.72, "r²SCAN_gap_with_the_coupling_eV": 0.72, "valence_top_at": "near k = (0, 0.25, 0)", "conduction_bottom_at": "Γ", "valence_spin_splitting_meV": 0, "valence_spin_splitting_coefficient_α_eV_Å": 0, "conduction_spin_splitting_meV": 0, "conduction_spin_splitting_coefficient_α_eV_Å": 0}, "measured": ["Measured on LaRhO3 (Pnma): band gap 1.35 eV.", "Measured on LaRhO3 (Pnma): band gap 1.6 eV.", "Measured on LaRhO3 (perovskite, Pnma): band gap 1.6 eV (approximate value)."], "ground_state": {"method": "r²SCAN", "program": "dft", "energy_above_hull_meV_per_atom": 27, "magnetic_order": "none"}, "notes_on_the_results": {"notes": ["Without the coupling, neither edge is a threefold level that lies clear of the other bands, so no split-off energy is given.", "The remaining notes are on the crystal's structure and ground state.", "The crystal's relaxation began in space group C2/c with 20 atoms in the primitive cell, and ended within 0.03 Å of the higher symmetry of space group Imma.", "The crystal lies 27 meV per atom above another structure of this formula, a measured one (COD 4511446) in space group Pnma.", "In our tests on compounds of Rh, Ir, Pd, Pt or Au with oxygen or a halogen, so narrow a gap in r²SCAN was typically 45 to 65% narrower than HSE06's, which may itself be too wide."]}, "run_times": {"this_property": ["r²SCAN+SOC single point with band energies (10 atoms, 5×5×5 k-mesh, with a search for the band edges over many further k-points): 7 s on 16 vCPUs (AMD EPYC)."]}}